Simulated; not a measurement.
{"formula": "C13H15ClMoO3", "space_group": "P-1", "property": "refractive index and optical absorption", "method": {"name": "r²SCAN+rVV10 by independent particles, moved to HSE06's gap, without excitons, local fields, phonons or spin–orbit coupling", "program": "dft", "known_error": "In our tests on three crystals of molecules or rare-gas atoms the refractive index was 6 to 9% too high, partly because their relaxed cells are denser than the measured ones."}, "notes": ["The onsets rest on HSE06's gap, which is too narrow in such crystals, and leave out excitons, which lower a real edge and so take back much of that error, or reverse it. In our two tests, that gap lay 0.3 and 0.4 eV above the measured edge of absorption.", "Coordinates of k are in the reciprocal axes of the conventional cell.", "The remaining notes are on the crystal's structure and ground state.", "In a crystal of molecules, the gap in r²SCAN+rVV10 was typically 35 to 45% narrower than by G₀W₀ in our tests."], "values": {"refractive_index_at_long_wavelengths": 1.85, "electronic_permittivity": 3.41, "refractive_index_at_589_nm": 1.91, "refractive_index_at_589_nm_by_polarisation": {"at 31° from a": 1.85, "at 29° from c": 1.91, "at 54° from b": 1.98}, "birefringence_at_long_wavelengths": 0.103, "birefringence_at_589_nm": 0.126, "abbe_number": 15, "onset_of_direct_absorption_at_1_per_μm_eV": 3.26, "onset_above_band_gap_eV": 0.0, "onset_of_direct_absorption_at_10_per_μm_eV": 3.3, "direct_absorption_at_589_nm_per_μm": 0, "efficiency_of_an_ideal_solar_cell_0.5_μm_thick_by_direct_absorption_percent": 1.9}, "structure": {"cell": {"a": 6.666, "b": 8.034, "c": 14.298, "alpha": 101, "beta": 93.98, "gamma": 114.25}, "sites": [["Mo", "2i", 0.0705, 0.0572, 0.2622], ["H", "2i", -0.0031, 0.606, 0.1196], ["H", "2i", 0.0374, 0.7409, 0.032], ["H", "2i", 0.1236, 0.6092, 0.2711], ["H", "2i", 0.2168, 0.7626, 0.3878], ["H", "2i", 0.2355, 0.6604, 0.0645], ["H", "2i", 0.23, 0.0273, 0.0062], ["H", "2i", 0.2628, 0.5556, 0.7601], ["H", "2i", 0.3341, 0.2657, 0.0711], ["H", "2i", 0.3249, 0.8581, 0.5649], ["H", "2i", 0.4083, 0.7185, 0.3206], ["H", "2i", 0.412, 0.0929, 0.47], ["H", "2i", 0.3833, 0.5155, 0.6568], ["H", "2i", 0.4232, 0.6839, 0.5492], ["H", "2i", 0.5201, 0.1639, 0.0459], ["H", "2i", 0.4874, 0.4716, 0.2279], ["C", "2i", 0.0621, 0.0757, 0.6396], ["C", "2i", 0.0717, 0.2674, 0.3633], ["C", "2i", 0.121, 0.7159, 0.0924], ["C", "2i", 0.2283, 0.1323, 0.8107], ["C", "2i", 0.2447, 0.892, 0.1702], ["C", "2i", 0.2563, 0.7398, 0.3151], ["C", "2i", 0.2944, 0.9022, 0.2711], ["C", "2i", 0.3441, 0.0786, 0.1578], ["C", "2i", 0.3548, 0.1364, 0.065], ["C", "2i", 0.4233, 0.0965, 0.3206], ["C", "2i", 0.4208, 0.5866, 0.7331], ["C", "2i", 0.4495, 0.2063, 0.2509], ["C", "2i", 0.4742, 0.8342, 0.5753], ["O", "2i", 0.0865, 0.392, 0.4228], ["O", "2i", 0.1443, 0.1557, 0.5831], ["O", "2i", 0.3897, 0.2523, 0.8562], ["Cl", "2i", 0.0206, 0.7503, 0.8388]], "relaxed_in": "r²SCAN+rVV10", "starting_structure": "a measured one from the Crystallography Open Database"}, "ground_state": {"method": "r²SCAN+rVV10", "program": "dft", "energy_above_hull_meV_per_atom": 171, "magnetic_order": "none"}, "notes_on_the_results": {"notes": ["Every transition is moved up by 0.78 eV, which makes the least direct gap 3.26 eV, as in HSE06. That is also its band gap.", "The transition across r²SCAN+rVV10's least direct gap, at a point near k = (0, 0.22, −0.56), is weak: its Kane energy 2|p|²/m is 0.11 eV, as a mean over polarisations. That is summed over the 2 transitions within about 0.03 eV of the lowest. The first transition at that point whose mean Kane energy is 1 eV or more lies 0.73 eV higher. But absorption is strong just above that gap, so the transition across the least direct gap doesn't describe the edge.", "Some polarisation reaches 1 per μm at 3.26 eV, and each has done so by 4.27 eV. But they don't all reach it at once until 4.95 eV.", "Up to 10 eV, the mean ε₂, smoothed by 0.1 eV, has 8 peaks, of which the lowest in energy and the most prominent are 0.72 at 3.4 eV, 3.0 at 4.0 eV, 5.1 at 5.1 eV and 5.1 at 6.1 eV.", "The remaining notes are on the crystal's structure and ground state.", "Its volume ends 5% smaller than in the measured structure from which it began. The calculation leaves out thermal and zero-point expansion."]}, "run_times": {"this_property": ["HSE06 single point with band energies (66 atoms, 18 k-points, bands at 9 k-points): 41 s on 32 vCPUs (Intel Xeon).", "r²SCAN+rVV10 single point with independent-particle optics (66 atoms, 30 k-points, 278 bands, k·p interpolation between the k-points): 51 s on 16 vCPUs (AMD EPYC).", "r²SCAN+rVV10 single point with independent-particle optics (66 atoms, 30 k-points, 1 k-point for the optics, 96 empty bands): 45 s on 16 vCPUs (Intel Xeon).", "Together these used 47 vCPU-minutes."]}}